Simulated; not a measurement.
{"formula": "CoSc7I12", "space_group": "R-3", "property": "electric field gradients and quadrupole couplings", "method": {"name": "r²SCAN+rVV10", "program": "dft", "known_error": "In our tests on 74 crystals, 83 quadrupole couplings of various elements lay typically 10% from the measured ones, and within 25% four times in five, though small ones can be far off."}, "notes": ["The gradients are for atoms at rest. Vzz is the tensor's principal value of largest size. A coupling is the size of eQVzz/h, for the isotope's tabulated quadrupole moment Q (Stone, IAEA, INDC(NDS)-0833, 2021). A site's number counts its element's sites in the structure's order.", "Spin–orbit coupling is left out, which can move the gradients at and beside I. In our tests it moved some heavy elements' by next to nothing, and Bi's in Bi₂Se₃ by over half."], "caution": "Some of these results are doubtful; see the notes after them.", "structure": {"cell": {"a": 14.811, "c": 10.218}, "sites": [["Co", "3a", 0, 0, 0], ["Sc", "3b", 0, 0, 0.5], ["Sc", "18f", 0.0426, 0.1513, 0.8673], ["I", "18f", 0.0216, 0.5877, 0.6611], ["I", "18f", 0.0513, 0.1779, 0.3359]], "relaxed_in": "r²SCAN+rVV10", "starting_structure": "a calculated one from the Materials Project"}, "values": {"sites": {"Co": {"Vzz_1e21_V_per_m2": -1.12, "asymmetry": 0.0, "isotope": "59Co", "quadrupole_coupling_size_MHz": 11.4, "highest_NQR_line_MHz": 2.44}, "Sc1": {"Vzz_1e21_V_per_m2": 0.37, "asymmetry": 0.0, "isotope": "45Sc", "quadrupole_coupling_size_MHz": 1.97, "highest_NQR_line_MHz": 0.423}, "Sc2": {"Vzz_1e21_V_per_m2": -3.0, "asymmetry": 0.41, "isotope": "45Sc", "quadrupole_coupling_size_MHz": 16.0, "highest_NQR_line_MHz": 3.36}, "I1": {"Vzz_1e21_V_per_m2": -20.0, "asymmetry": 0.96, "Vzz_axis": "at 87° to its shortest bond (to Sc)", "isotope": "127I", "quadrupole_coupling_size_MHz": 333, "highest_NQR_line_MHz": 88.6}, "I2": {"Vzz_1e21_V_per_m2": -8.38, "asymmetry": 0.77, "Vzz_axis": "at right angles to c", "isotope": "127I", "quadrupole_coupling_size_MHz": 139, "highest_NQR_line_MHz": 38.3}}}, "ground_state": {"method": "r²SCAN+rVV10", "program": "dft", "energy_above_hull_meV_per_atom": 0, "magnetic_order": "none"}, "notes_on_the_results": {"notes": ["By Löwdin's projections, I1's p orbital along the axis of Vzz holds 1.90 electrons, and the two across it 1.77 each on average; I2's p orbital along the axis of Vzz holds 1.81 electrons, and the two across it 1.75 each on average. These counts move charge from anions to cations, so they compare only between sites with like neighbours, and to about 0.03 electron. In our tests an imbalance of under 0.2 electron followed the gradient poorly.", "Where the asymmetry is near 1, Vzz's sign and axis say little.", "The remaining notes are on the crystal's structure and ground state.", "The ground state's band edges weren't searched for again with spin–orbit coupling, so its gap with that may be too wide.", "In r²SCAN+rVV10, a gap as narrow as this crystal's is often half the real one, or less."]}, "run_times": {"this_property": ["r²SCAN+rVV10 single point with electric field gradients (20 atoms, 4×4×4 k-mesh): 25 s on 16 vCPUs (AMD EPYC).", "r²SCAN+rVV10 single point (20 atoms, 4×4×4 k-mesh): 27 s on 16 vCPUs (AMD EPYC).", "Together these used 14 vCPU-minutes."]}}